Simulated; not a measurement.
{"formula": "NaBH4", "space_group": "P4_2/nmc", "property": "infrared spectrum", "method": {"name": "r²SCAN, from the harmonic vibrations at Γ and the Born charges", "program": "dft", "known_error": "In our tests of r²SCAN on 200 measured infrared and Raman lines of 41 crystals, half of the frequencies were within 1.6% and nine in ten within 7%, soft ones worst, but no intensity was compared with a measurement."}, "notes": ["By symmetry, the optical modes are 2A1g + 4B1g + B2g + 5Eg, seen in Raman spectra alone; 3A2u + 4Eu, seen in infrared spectra alone; and A1u + A2g + B1u + 2B2u, seen in neither.", "Only a few kinds of bond are examined in naming a mode's motion, so it may also stretch others.", "The lines are at their harmonic, transverse frequencies. Stability away from Γ wasn't calculated. Intensities are areas, averaged over directions and for a mole of the formula as it's written. A relative one has the largest as 100, and is null where symmetry forbids the line. Brackets give the direction of the field that is absorbed. Only the main shares of the kinetic energy are given.", "The remaining notes are on the crystal's structure and ground state.", "The gap in r²SCAN is typically 20 to 30% too narrow, by our tests."], "values": {"infrared_active_lines": 7, "strongest_line_cm-1": 2394, "its_intensity_km_per_mol": 905, "total_intensity_km_per_mol": 1848, "highest_polar_longitudinal_frequency_cm-1": 2458, "lines": [{"frequency_cm-1": 105, "symmetry": "Eg", "relative_intensity": null, "raman_active": true, "kinetic_energy": "Na 98%"}, {"frequency_cm-1": 153, "symmetry": "Eu (⊥ c)", "relative_intensity": 28, "raman_active": false, "kinetic_energy": "B 45%, Na 38%, H 17%", "motion": "shifts BH₄ groups"}, {"frequency_cm-1": 156, "symmetry": "B1g", "relative_intensity": null, "raman_active": true, "kinetic_energy": "Na 95%"}, {"frequency_cm-1": 166, "symmetry": "Eg", "relative_intensity": null, "raman_active": true, "kinetic_energy": "B 64%, H 35%", "motion": "shifts BH₄ groups"}, {"frequency_cm-1": 189, "symmetry": "B1u", "relative_intensity": null, "raman_active": false, "kinetic_energy": "H 100%", "motion": "turns BH₄ groups"}, {"frequency_cm-1": 223, "symmetry": "A2u (∥ c)", "relative_intensity": 14, "raman_active": false, "kinetic_energy": "B 46%, Na 39%", "motion": "shifts BH₄ groups"}, {"frequency_cm-1": 276, "symmetry": "Eu (⊥ c)", "relative_intensity": 0, "raman_active": false, "kinetic_energy": "H 98%", "motion": "turns BH₄ groups"}, {"frequency_cm-1": 277, "symmetry": "B1g", "relative_intensity": null, "raman_active": true, "kinetic_energy": "B 73%, H 22%", "motion": "shifts BH₄ groups"}, {"frequency_cm-1": 382, "symmetry": "Eg", "relative_intensity": null, "raman_active": true, "kinetic_energy": "H 89%", "motion": "turns BH₄ groups"}, {"frequency_cm-1": 410, "symmetry": "A2g", "relative_intensity": null, "raman_active": false, "kinetic_energy": "H 100%", "motion": "turns BH₄ groups"}, {"frequency_cm-1": 1131, "symmetry": "Eu (⊥ c)", "relative_intensity": 11, "raman_active": false, "kinetic_energy": "H 84%, B 16%", "motion": "bends BH₄ groups"}, {"frequency_cm-1": 1144, "symmetry": "Eg", "relative_intensity": null, "raman_active": true, "kinetic_energy": "H 85%, B 15%", "motion": "bends BH₄ groups"}, {"frequency_cm-1": 1158, "symmetry": "A2u (∥ c)", "relative_intensity": 6, "raman_active": false, "kinetic_energy": "H 84%, B 16%", "motion": "bends BH₄ groups"}, {"frequency_cm-1": 1163, "symmetry": "B1g", "relative_intensity": null, "raman_active": true, "kinetic_energy": "H 86%", "motion": "bends BH₄ groups"}, {"frequency_cm-1": 1274, "symmetry": "A1u", "relative_intensity": null, "raman_active": false, "kinetic_energy": "H 100%", "motion": "bends BH₄ groups"}, {"frequency_cm-1": 1289, "symmetry": "B2g", "relative_intensity": null, "raman_active": true, "kinetic_energy": "H 100%", "motion": "bends BH₄ groups"}, {"frequency_cm-1": 1303, "symmetry": "B2u", "relative_intensity": null, "raman_active": false, "kinetic_energy": "H 100%", "motion": "bends BH₄ groups"}, {"frequency_cm-1": 1305, "symmetry": "A1g", "relative_intensity": null, "raman_active": true, "kinetic_energy": "H 100%", "motion": "bends BH₄ groups"}, {"frequency_cm-1": 2389, "symmetry": "B2u", "relative_intensity": null, "raman_active": false, "kinetic_energy": "H 100%", "motion": "stretches B–H symmetrically"}, {"frequency_cm-1": 2394, "symmetry": "Eu (⊥ c)", "relative_intensity": 100, "raman_active": false, "kinetic_energy": "H 90%", "motion": "stretches B–H antisymmetrically"}, {"frequency_cm-1": 2394, "symmetry": "A1g", "relative_intensity": null, "raman_active": true, "kinetic_energy": "H 100%", "motion": "stretches B–H symmetrically"}, {"frequency_cm-1": 2426, "symmetry": "A2u (∥ c)", "relative_intensity": 45, "raman_active": false, "kinetic_energy": "H 90%", "motion": "stretches B–H antisymmetrically"}, {"frequency_cm-1": 2427, "symmetry": "Eg", "relative_intensity": null, "raman_active": true, "kinetic_energy": "H 90%", "motion": "stretches B–H antisymmetrically"}, {"frequency_cm-1": 2465, "symmetry": "B1g", "relative_intensity": null, "raman_active": true, "kinetic_energy": "H 91%", "motion": "stretches B–H antisymmetrically"}]}, "structure": {"origin_choice": 2, "cell": {"a": 4.294, "c": 5.802}, "sites": [["Na", "2a", 0.75, 0.25, 0.75], ["B", "2b", 0.75, 0.25, 0.25], ["H", "8g", 0.25, 0.5175, 0.6295]], "relaxed_in": "r²SCAN", "starting_structure": "a calculated one from the Materials Project"}, "ground_state": {"method": "r²SCAN", "program": "dft", "energy_above_hull_meV_per_atom": 0, "magnetic_order": "none"}, "notes_on_the_results": {"notes": ["The Born charges, as means over directions and each element's atoms, are 1.10 for Na, 0.19 for B and −0.32 for H."]}, "run_times": {"this_property": ["r²SCAN DFPT Γ-point phonons, permittivity and Born charges with their ground state (12 atoms, 96 k-points, further k-points of its own for the field's response): 17 s on 4 vCPUs (Intel Xeon Platinum 8488C)."]}}